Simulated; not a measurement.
{"formula": "NaEuGdH6", "space_group": "P3", "property": "electric field gradients and quadrupole couplings", "method": {"name": "r²SCAN", "program": "dft", "known_error": "In our tests on 74 crystals, none a known magnet or with a U, 83 quadrupole couplings lay typically 10% from the measured ones, but small ones can be far off, and in four salts with nearly degenerate d orbitals Fe's Mössbauer splittings were mostly 1.6 to 3 times too large."}, "notes": ["The gradients are for atoms at rest. Vzz is the tensor's principal value of largest size. A coupling is the size of eQVzz/h, for the isotope's tabulated quadrupole moment Q (Stone, IAEA, INDC(NDS)-0833, 2021). A site's number counts its element's sites in the structure's order.", "Spin–orbit coupling is left out, which can move the gradients at and beside Eu and Gd. In our tests it moved some heavy elements' by next to nothing, and Bi's in Bi₂Se₃ by over half.", "The gradient at Gd is less sure than the known error says: in our tests on three metals, Gd's was 0.4 to 1.6 times the measured one.", "We haven't compared a gradient at Eu with measurement, so the known error doesn't cover it.", "The gradients are those of the magnetic state, whose order, uneven filling of the orbitals or slight distortion can give a site a gradient or an asymmetry that the structure's symmetry forbids. Where it makes a site's atoms differ, the largest is given. An NQR line leaves out the hyperfine field of that order, which would split it.", "Our tests had no ²H.", "The remaining notes are on the crystal's structure and ground state.", "r²SCAN can make the volume of a compound of divalent Eu 5% too small.", "r²SCAN puts europium's filled 4f states too high, so the real gap may be much wider than r²SCAN's.", "r²SCAN can choose the wrong magnetic order, or give one to a crystal that really has none."], "caution": "Some of these results are doubtful; see the notes after them.", "structure": {"cell": {"a": 5.945, "c": 3.599}, "sites": [["Na", "1a", 0, 0, 0], ["Eu", "1b", "1/3", "2/3", 0.167], ["Gd", "1c", "2/3", "1/3", 0.6551], ["H", "3d", 0.0663, 0.687, 0.6645], ["H", "3d", 0.4183, 0.1042, 0.1548]], "relaxed_in": "r²SCAN", "starting_structure": "a calculated one, made by putting other elements into a structure from the Materials Project or the Crystallography Open Database and relaxing it with the learned potential PET-OMat"}, "values": {"sites": {"Na": {"Vzz_1e21_V_per_m2": 1.09, "asymmetry": 0.0, "Vzz_axis": "along c", "isotope": "23Na", "quadrupole_coupling_size_MHz": 2.75, "highest_NQR_line_MHz": 1.37}, "Eu": {"Vzz_1e21_V_per_m2": -0.92, "asymmetry": 0.0, "isotope": "151Eu", "quadrupole_coupling_size_MHz": 20.1, "highest_NQR_line_MHz": 6.03}, "Gd": {"Vzz_1e21_V_per_m2": -9.26, "asymmetry": 0.0, "isotope": "155Gd", "quadrupole_coupling_size_MHz": 284, "highest_NQR_line_MHz": 142}, "H1": {"Vzz_1e21_V_per_m2": 0.186, "asymmetry": 0.81, "isotope": "2H", "quadrupole_coupling_size_MHz": 0.013, "highest_NQR_line_MHz": 0.012}, "H2": {"Vzz_1e21_V_per_m2": -0.2, "asymmetry": 0.14, "isotope": "2H", "quadrupole_coupling_size_MHz": 0.014, "highest_NQR_line_MHz": 0.011}}}, "ground_state": {"method": "r²SCAN", "program": "dft", "energy_above_hull_meV_per_atom": 0, "magnetic_order": "ferromagnetic", "kind_of_order_is_decided_in_this_method": false}, "notes_on_the_results": {"notes": ["Where the asymmetry is near 1, Vzz's sign and axis say little.", "The remaining notes are on the crystal's structure and ground state.", "The magnetic order is undecided, since the lowest states are too close to rank with confidence.", "The gap depends on the order: in r²SCAN and on the same k-points, another state, with a net moment of 7.0 μB per formula unit, has a gap that is 0.06 eV wider."]}, "run_times": {"this_property": ["r²SCAN single point with electric field gradients, 2 runs (9 atoms, 384 k-points, spin-polarised): 1.9 to 12 min each on 4 vCPUs (Intel Xeon)."]}}